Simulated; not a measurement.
{"formula": "Sc2BiO", "space_group": "P4/nmm", "property": "relaxed structure and formation energy", "method": {"name": "r²SCAN", "program": "our DFT code", "known_error": "On compounds other than oxides and halides in our tests, it missed measured formation enthalpies by 0.06 eV per atom and volumes by 1.6% on average. Its competing phases and elements may have used one too. Put on one zero, their energies agreed within 0.13 meV per atom in nine of ten, but about one magnetic run in fifty ended in another state."}, "notes": ["A learned potential took the relaxation's first steps, and DFT finished it. No distortion of lower symmetry was looked for, except any that an order of spins or orbitals brings, so the crystal may be unstable against one.", "The values with spin–orbit coupling rest on a further run, with no atom moved. All the others leave it out. In our tests on six compounds, our DFT code and VASP differed by 0.01 eV per atom on average in the coupling's effect on the formation energy.", "The hull is built from a list of measured and predicted phases of these elements, in the same method. Most of those were relaxed by a learned potential and then loosely by DFT, which in a few left the potential's cell as it was.", "In our tests the cohesive energies of 22 transition metals missed by 0.4 eV per atom on average, and a compound carries its elements' errors in proportion.", "Without spin–orbit coupling, which lowers free atoms of Tl, Pb, Bi and Po, the cohesive energy is too high.", "The states at the Fermi level are averaged over about 0.1 eV.", "A label such as Sc1 counts that element's sites, in the structure's order.", "The formation energy is relative to hcp Sc (ferromagnetic in r²SCAN, unlike the real metal; the moments lower it by about 40 meV per atom), rhombohedral Bi and O₂ molecules.", "Our list of phases has no other structure of this formula, so none was compared."], "structure": {"origin_choice": 2, "cell": {"a": 4.22, "c": 8.418}, "sites": [["Sc", "2a", 0.75, 0.25, 0], ["Sc", "2c", 0.25, 0.25, 0.3259], ["Bi", "2c", 0.25, 0.25, 0.6864], ["O", "2c", 0.25, 0.25, 0.0677]], "relaxed_in": "r²SCAN", "before_relaxation": {"source": "a calculated one from the Alexandria database", "space_group": "P4/nmm", "origin_choice": 2, "cell": {"a": 4.254, "c": 8.449}, "sites": [["Sc", "2a", 0.75, 0.25, 0], ["Sc", "2c", 0.25, 0.25, 0.3251], ["Bi", "2c", 0.25, 0.25, 0.6864], ["O", "2c", 0.25, 0.25, 0.0667]]}}, "values": {"formation_energy_eV_per_atom": -2.004, "energy_above_hull_meV_per_atom": 52, "cohesive_energy_eV_per_atom": 5.3, "band_gap_eV": 0.0, "states_at_fermi_level_per_eV_per_atom": 0.46, "unenhanced_sommerfeld_coefficient_mJ_per_K2_per_mol_of_atoms": 1.08, "density_g_per_cm3": 6.97, "volume_Å3_per_atom": 18.74, "magnetic_order": "none", "formation_energy_with_spin_orbit_eV_per_atom": -1.986, "band_gap_with_spin_orbit_eV": 0.0, "states_at_fermi_level_with_spin_orbit_per_eV_per_atom": 0.47, "dimensions_of_bonding": 3, "is_polar": false, "nearest_neighbours_Å": {"Sc–O": 2.17, "Sc–Bi": 2.99}, "neighbours": {"Sc1": "4 O at 2.19 Å, 8 Sc (4 at 2.98 and 4 at 3.46 Å) and 4 Bi at 3.38 Å", "Sc2": "1 O at 2.17 Å, 5 Bi (4 at 2.99 and 1 at 3.03 Å) and 4 Sc at 3.46 Å", "Bi": "9 Sc (4 at 2.99, 1 at 3.03 and 4 at 3.38 Å)", "O": "5 Sc (1 at 2.17 and 4 at 2.19 Å) [OSc₅ square pyramid]"}, "lowest_mixture_of_other_formulas": [{"formula": "Sc2O3", "space_group": "Ia-3", "share_of_atoms": 0.417, "formation_energy_eV_per_atom": -3.857, "structure_is_from": "the Materials Project"}, {"formula": "Sc5Bi3", "space_group": "Pnma", "share_of_atoms": 0.333, "formation_energy_eV_per_atom": -0.711, "structure_is_from": "the Materials Project"}, {"formula": "ScBi", "space_group": "P6_3/mmc", "share_of_atoms": 0.25, "formation_energy_eV_per_atom": -0.85, "structure_is_from": "our own calculations"}], "energy_above_that_mixture_meV_per_atom": 52}, "notes_on_the_results": {"notes": ["The relaxed crystal is itself among the listed phases, one from Alexandria.", "No lower state came from starting with parallel spins. The first, coarse run had moments, which died in the relaxation."]}, "run_times": {"relaxation_and_ground_state": ["The learned potential PET-MAD, first guess at the structure, which DFT may not use (8 atoms): 16 s on 4 vCPUs (Intel Xeon).", "Our DFT code, r²SCAN single point, 5 runs (8 atoms): from 9 s (64 k-points, spin-polarised) to 11 s (216 k-points, spin-polarised, light settings) on 4 vCPUs, summing to 52 s.", "Our DFT code, r²SCAN relaxation, 2 runs (8 atoms, 294 k-points, spin-polarised, 5 steps): 10 to 11 s each on 16 vCPUs (AMD EPYC).", "Our DFT code, r²SCAN single point with band energies (8 atoms, 294 k-points, bands at 158 k-points): 15 s on 4 vCPUs (AMD EPYC).", "Our DFT code, r²SCAN single point with density of states (8 atoms, 128 k-points, 1,024-point k-mesh for the density of states): 9 s on 4 vCPUs (AMD EPYC).", "Our DFT code, r²SCAN+SOC single point with density of states (8 atoms, 128 k-points, 1,024-point k-mesh for the density of states): 12 s on 16 vCPUs (AMD EPYC).", "Together these used 15 vCPU-minutes."]}}